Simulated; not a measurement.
{"formula": "Mn2SCl2", "space_group": "P-3m1", "property": "relaxed structure and formation energy", "method": {"name": "r²SCAN+rVV10", "program": "dft", "known_error": "On layered crystals in our tests, it missed measured formation enthalpies by 0.08 eV per atom and volumes by 1.9% on average. Its competing phases and elements may have used any of our builds. Put on one zero, their energies agreed within 0.13 meV per atom in nine of ten, but about one magnetic run in fifty ended in another state."}, "notes": ["A learned potential took the relaxation's first steps, and DFT finished it. No distortion of lower symmetry was looked for, except any that an order of spins or orbitals brings, so the crystal may be unstable against one.", "The hull is built from a list of measured and predicted phases of these elements, in the same method. Most of those were relaxed by a learned potential and then loosely by DFT, which in a few left the potential's cell as it was.", "In our tests the cohesive energies of 22 transition metals missed by 0.4 eV per atom on average, and a compound carries its elements' errors in proportion.", "Our list of phases has no other structure of this formula, so none was compared.", "Without a U, the gap in r²SCAN+rVV10 of a compound with moments on an open d shell can be several times too narrow.", "r²SCAN+rVV10 can choose the wrong magnetic order, or give one to a crystal that really has none."], "structure": {"cell": {"a": 3.656, "c": 8.764}, "sites": [["Mn", "2d", "1/3", "2/3", 0.169], ["S", "1a", 0, 0, 0], ["Cl", "2d", "1/3", "2/3", 0.6722]], "relaxed_in": "r²SCAN+rVV10", "before_relaxation": {"source": "a calculated one from the Alexandria database", "space_group": "P-3m1", "cell": {"a": 3.703, "c": 9.429}, "sites": [["Mn", "2d", "1/3", "2/3", 0.1604], ["S", "1a", 0, 0, 0], ["Cl", "2d", "1/3", "2/3", 0.6923]]}}, "values": {"formation_energy_eV_per_atom": -1.433, "energy_above_hull_meV_per_atom": 10, "cohesive_energy_eV_per_atom": 3.96, "band_gap_eV": 2.44, "gap_is_direct": false, "least_direct_gap_eV": 2.62, "density_g_per_cm3": 3.48, "volume_Å3_per_atom": 20.29, "magnetic_order": "antiferromagnetic", "kind_of_order_is_decided_in_this_method": true, "net_moment_μB_per_formula_unit": 0.0, "dimensions_of_bonding": 2, "is_polar": false, "nearest_neighbours_Å": {"Mn–Cl": 2.53, "Mn–S": 2.58}, "neighbours": {"Mn": "3 Cl at 2.53 Å and 3 S at 2.58 Å [MnCl₃S₃ octahedron]", "S": "6 Mn at 2.58 Å", "Cl": "3 Mn at 2.53 Å"}, "shortest_distances_of_other_pairs_Å": {"Mn–Mn": 3.64}, "lowest_mixture_of_other_formulas": [{"formula": "MnCl2", "space_group": "R-3m", "share_of_atoms": 0.6, "formation_energy_eV_per_atom": -1.669, "structure_is_from": "the Materials Project"}, {"formula": "MnS", "space_group": "F-43m", "share_of_atoms": 0.4, "formation_energy_eV_per_atom": -1.103, "structure_is_from": "the Materials Project"}], "energy_above_that_mixture_meV_per_atom": 10}, "notes_on_the_results": {"notes": ["Through its 3 S and 3 Cl, Mn shares edges with 9 Mn, and corners with 3 Mn (Mn–S–Mn 180°).", "The strongest bonds, judged by their lengths, form layers, and the shortest contact between those is Cl–Cl at 3.68 Å.", "The formation energy is relative to antiferromagnetic δ-Mn (lower in r²SCAN+rVV10 than its usual form), orthorhombic S₈ and Cl₂ molecules.", "The MnS in the mixture lies 13 meV per atom below its usual form, which is in space group Fm-3m (COD 9008675).", "The band gap is indirect, from A to M. The least direct gap lies at L."]}, "run_times": {"relaxation_and_ground_state": ["The learned potential PET-OMat, first guess at the structure, which DFT may not use (5 atoms): 7 s on 4 vCPUs (Intel Xeon).", "r²SCAN+rVV10 single point, 13 runs (spin-polarised): from 5 s (5 atoms, 81 k-points, light settings) to 12 s (5 atoms, 400 k-points, light settings) on 4 vCPUs, summing to 1.7 min.", "r²SCAN+rVV10 single point, 4 runs (spin-polarised, light settings): from 6 s (10 atoms, 200 k-points) to 9 s (20 atoms, 48 k-points) on 16 vCPUs (AMD EPYC), summing to 28 s.", "r²SCAN+rVV10 relaxation, 5 runs (5 atoms, spin-polarised): from 11 s (108 k-points, 7 steps) to 21 s (72 k-points, 7 steps) on 4 vCPUs, summing to 69 s.", "r²SCAN+rVV10 relaxation, 2 runs (5 atoms, 450 k-points, spin-polarised, 4 steps): 7 to 10 s each on 16 vCPUs (AMD EPYC).", "r²SCAN+rVV10 single point with band energies (5 atoms, 450 k-points, bands at 100 k-points, spin-polarised): 9 s on 16 vCPUs (AMD EPYC).", "r²SCAN+rVV10 single point with band energies, 2 runs (5 atoms, 450 k-points, spin-polarised): 8 s (bands at 15 k-points) and 16 s (bands at 57 k-points) on 4 vCPUs (AMD EPYC).", "Together these used 28 vCPU-minutes."]}}